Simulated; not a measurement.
{"series": "Exchange of Et in TeEt2 with a co-reactant, in the gas", "what_changes": "the co-reactant", "about": "These values are gathered from the members' own records, and the series may have further members that aren't given here. A pair of members is compared in the methods that have both. The methods disagree on it if two put it in opposite orders, each by more than any stated margin, and it's otherwise too close to tell if one is within that margin. Signs are counted likewise. A percentage is null where the mean size is within the margin. Agreement between methods doesn't show that they're right.", "quantities": [{"quantity": "the reaction's enthalpy at 298 K, in kJ/mol", "methods_and_checks": ["Single points, in Gaussian bases, on PBE0-D3(BJ) structures, with shared vibrational and spin–orbit terms. CCSD(T) is in a triple-zeta basis, with MP2's correction to quadruple zeta. A member may never have been made. The check that follows covers only the members that are marked as within it. On 30 measured exchange enthalpies (nearly all the mean, per ligand, of replacing all of a centre's halides, methyls or hydrides with HF or water), ωB97M-V is off by a mean of 5 kJ/mol (11%), and passes the marks that were set beforehand."], "members": [{"member": "HF, which leaves F on the centre and gives H–Et", "ωB97M-V": 0.7, "PBE0-D3(BJ)": 10.5, "r²SCAN-D4": -1.6, "ωB97M(2)": 6.0, "CCSD(T)": 17.9}, {"member": "NH3, which leaves NH2 on the centre and gives H–Et", "ωB97M-V": 17.6, "PBE0-D3(BJ)": 19.9, "r²SCAN-D4": 15.7, "ωB97M(2)": 18.4, "CCSD(T)": 21.5}, {"member": "H2O, which leaves OH on the centre and gives H–Et", "ωB97M-V": 20.1, "PBE0-D3(BJ)": 25.7, "r²SCAN-D4": 16.5, "ωB97M(2)": 21.5, "CCSD(T)": 28.5}], "agreement": {"margin": 4.0, "all methods": {"on_each_member's_sign": {"agree": 2, "disagree": 0, "too_close_to_tell": 1}, "on_each_pair's_order": {"agree": 1, "disagree": 0, "too_close_to_tell": 2}}, "PBE0-D3(BJ) against ωB97M-V": {"on_each_member's_sign": {"agree": 2, "disagree": 0, "too_close_to_tell": 1}, "on_each_pair's_order": {"agree": 2, "disagree": 0, "too_close_to_tell": 1}, "mean_difference": 5.9, "mean_absolute_difference_as_percent_of_the_mean_size": 46.1, "mean_absolute_difference_in_changes_between_members_as_percent_of_their_mean_size": 38.7}, "r²SCAN-D4 against ωB97M-V": {"on_each_member's_sign": {"agree": 2, "disagree": 0, "too_close_to_tell": 1}, "on_each_pair's_order": {"agree": 2, "disagree": 0, "too_close_to_tell": 1}, "mean_difference": -2.6, "mean_absolute_difference_as_percent_of_the_mean_size": 20.3, "mean_absolute_difference_in_changes_between_members_as_percent_of_their_mean_size": 8.8}, "ωB97M(2) against ωB97M-V": {"on_each_member's_sign": {"agree": 2, "disagree": 0, "too_close_to_tell": 1}, "on_each_pair's_order": {"agree": 2, "disagree": 0, "too_close_to_tell": 1}, "mean_difference": 2.5, "mean_absolute_difference_as_percent_of_the_mean_size": 19.5, "mean_absolute_difference_in_changes_between_members_as_percent_of_their_mean_size": 23.2}, "CCSD(T) against ωB97M-V": {"on_each_member's_sign": {"agree": 2, "disagree": 0, "too_close_to_tell": 1}, "on_each_pair's_order": {"agree": 1, "disagree": 0, "too_close_to_tell": 2}, "mean_difference": 9.83, "mean_absolute_difference_as_percent_of_the_mean_size": 76.8, "mean_absolute_difference_in_changes_between_members_as_percent_of_their_mean_size": 68.6}}}, {"quantity": "the saddle point's enthalpy over the separate reactants at 298 K, in kJ/mol", "methods_and_checks": ["Single points, in Gaussian bases, on PBE0-D3(BJ) structures, with shared vibrational and spin–orbit terms. CCSD(T) is in a triple-zeta basis, with MP2's correction to quadruple zeta. A member may never have been made. The check that follows covers only the members that are marked as within it. A check on 9 measured activation energies (of β-hydride elimination from alkyls of B, Al and Ga, and of the decay of SiH4, Si2H6 and GeH4) missed its marks, as only 5 gave a saddle in PBE0. With ωB97M-V added for such saddles, 9 of the same cases give one, and ωB97M-V is off by a mean of 10 kJ/mol (6.3%), and most on Si2H6, whose saddle lies under its products. Its changes between like molecules are 83% off, and too few are clear for a verdict. Any complex of the two reactants isn't calculated here. Where a Lewis acid meets a base such as NH3 or H2O, the barrier from their complex can be higher by 100 kJ/mol or more."], "members": [{"member": "HF, which leaves F on the centre and gives H–Et", "ωB97M-V": 208.5, "PBE0-D3(BJ)": 201.4, "r²SCAN-D4": 186.9, "ωB97M(2)": 217.6, "CCSD(T)": 227.2}, {"member": "NH3, which leaves NH2 on the centre and gives H–Et", "ωB97M-V": 290.5, "PBE0-D3(BJ)": 269.5, "r²SCAN-D4": 257.6, "ωB97M(2)": 294.8, "CCSD(T)": 291.2}, {"member": "H2O, which leaves OH on the centre and gives H–Et", "ωB97M-V": 262.1, "PBE0-D3(BJ)": 248.4, "r²SCAN-D4": 234.1, "ωB97M(2)": 267.5, "CCSD(T)": 270.6}], "agreement": {"margin": 4.0, "all methods": {"on_each_member's_sign": {"agree": 3, "disagree": 0}, "on_each_pair's_order": {"agree": 3, "disagree": 0}}, "PBE0-D3(BJ) against ωB97M-V": {"on_each_member's_sign": {"agree": 3, "disagree": 0}, "on_each_pair's_order": {"agree": 3, "disagree": 0}, "mean_difference": -13.9, "mean_absolute_difference_as_percent_of_the_mean_size": 5.5, "mean_absolute_difference_in_changes_between_members_as_percent_of_their_mean_size": 17.0}, "r²SCAN-D4 against ωB97M-V": {"on_each_member's_sign": {"agree": 3, "disagree": 0}, "on_each_pair's_order": {"agree": 3, "disagree": 0}, "mean_difference": -27.5, "mean_absolute_difference_as_percent_of_the_mean_size": 10.8, "mean_absolute_difference_in_changes_between_members_as_percent_of_their_mean_size": 13.8}, "ωB97M(2) against ωB97M-V": {"on_each_member's_sign": {"agree": 3, "disagree": 0}, "on_each_pair's_order": {"agree": 3, "disagree": 0}, "mean_difference": 6.27, "mean_absolute_difference_as_percent_of_the_mean_size": 2.5, "mean_absolute_difference_in_changes_between_members_as_percent_of_their_mean_size": 5.9}, "CCSD(T) against ωB97M-V": {"on_each_member's_sign": {"agree": 3, "disagree": 0}, "on_each_pair's_order": {"agree": 3, "disagree": 0}, "mean_difference": 9.3, "mean_absolute_difference_as_percent_of_the_mean_size": 3.7, "mean_absolute_difference_in_changes_between_members_as_percent_of_their_mean_size": 22.0}}}]}